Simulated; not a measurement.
{"film": "amorphous Ta₃N₅", "guest": "Sn", "charge": "+4", "method": "Plane-wave PAW DFT in our DFT code, at Γ, in fixed periodic cells with one added atom of the guest. Many starts were proposed by a learned potential, and r²SCAN found every structure here, with a cutoff of 330 eV, coarse grids and a held total spin. Energies are single points at those structures, with a free spin and the program's search for lower electronic states, in r²SCAN, r²SCAN+rVV10 and PBEsol at 570 eV, and in HSE06 and DD-PBE0 at 510 eV. (The cutoffs are smooth, and the program's warnings quote their upper ends, 10% higher.) Another method may prefer another site, spin or path than r²SCAN's. DD-PBE0 is PBE0 with 1/ε∞ of exact exchange, here 0.11. A full shell with a wide gap was tested for a magnetic state only in r²SCAN. There is no spin–orbit coupling, and no thermal or zero-point term. A cell's highest filled and lowest empty Kohn–Sham levels are given where they lie at the guest, shifted for its images, which can put them outside the gap.", "cells": "The film is modelled by 5 periodic cells, with no surface, which were chosen from 8 for a low energy and a wide gap. They were quenched from the melt, with springs to keep hot anions from pairing: 3 by the learned potential NEP89, under 1 GPa, at a median of about 40 K/ps and 2 by the learned potential PET-MAD-S 1.6 at a median of about 300 K/ps. The learned potential PET-MAD-S 1.6 then annealed each briefly and kept whichever of 230 or more local disturbances lowered it, and r²SCAN+rVV10 relaxed it to zero stress. This record uses 2 of them.", "check_against_measurements": "This film and charge haven't been checked. In the method's main check, which it missed, singly charged ions' barriers in SiO₂ and As₂Se₃ were about a quarter too low. Six looser comparisons were from 56% too low to 31% too high, and four disputed or doubtful measurements were missed by factors of 2 to 9.", "known_errors": "Cells' barriers scatter by a median 21% of their mean. A missed chain leaves a barrier too high, and a missed site too low. Searched twice as hard from another seed, 11 barriers under 2.8 eV moved by a mean of 7% (37% at worst). Higher ones are usually too high: 11 moved by a mean of 12% (39% at worst), mostly downwards. The RPA, at r²SCAN's structures, differed from 113 full shells' barriers by a mean of 4%, and VASP's r²SCAN from 14 barriers by 1%. In cells four times as large, 9 barriers at charge +1 moved by a mean of 1.4%, and 3 other saddles weren't found again. Real films have rarer and deeper traps, and other defects, than a few small cells do.", "film_alone": {"atoms_in_a_cell": {"N": 70, "Ta": 42}, "density_g_per_cm3": 10.28, "r²SCAN_permittivity_at_Γ_as_a_median_of_three_cells": {"static": 42.15, "optical": 8.98}, "gap_at_Γ_eV": {"r²SCAN": 1.71, "r²SCAN+rVV10": 1.7, "PBEsol": 1.41, "HSE06": 2.33, "DD-PBE0": 2.14}}, "definitions": "A cell's barrier is the highest top on the lowest chain of hops found that takes the guest from its lowest site to a site at least 10 Å away, and counts from the lowest site. The search, in r²SCAN, pulled the guest from the low sites in many directions, ran elastic bands between some of them, converged the saddles that mattered, and relaxed to both sides of each. The other methods were run only at the first site and r²SCAN's one or two highest tops, so they can miss their own highest. It's that atom's own barrier, with no field and no other defect. The charge is the whole cell's, and the barrier has no correction for its images. The film's strain energy is that of its atoms as they stand, with the guest taken away, over the untouched film. Its lasting change compares the last site with the first, each emptied and relaxed. Two of the film's atoms count as bonded up to 0.33 Å over their covalent radii's sum, unless both are Si, Ge, B or P and they share two or more N, O or C neighbours. A bond is listed as broken or made only if their distance also changes by over 0.5 Å, and a metal's contacts with metals, Si or Ge aren't listed.", "this_charge's_mean_energy_over_the_stablest_at_mid-gap_eV": {"r²SCAN": 0.0, "HSE06": 0.0}, "mean_barrier_eV": {"r²SCAN": 5.31, "r²SCAN+rVV10": 5.32, "PBEsol": 4.78, "HSE06": 5.2, "DD-PBE0": 5.2}, "methods_spread_percent_of_r²SCAN's": 10, "methods_agree_on_the_cells'_order": true, "rates": {"about": "log₁₀ of the rate a second of such a move, from each method's mean barrier, with an assumed prefactor of 10¹³ a second, no field, and the film and the charge unchanged. An error of 0.2 eV is 1.5 powers of ten at 400 °C.", "100 °C": {"r²SCAN": -58.7, "r²SCAN+rVV10": -58.9, "PBEsol": -51.6, "HSE06": -57.2, "DD-PBE0": -57.2, "r²SCAN's_slowest_and_fastest_cells": [-60.7, -56.8]}, "400 °C": {"r²SCAN": -26.8, "r²SCAN+rVV10": -26.8, "PBEsol": -22.8, "HSE06": -25.9, "DD-PBE0": -25.9, "r²SCAN's_slowest_and_fastest_cells": [-27.8, -25.7]}}, "by_cell": {"cell 1": {"search": "11 paths that a learned potential proposed, 181 pulls and 8 bands met 117 sites and 35 converged saddles, in 11,370 force calls, of which the last 5,234 gained little or nothing.", "barrier_eV": {"r²SCAN": 5.46, "r²SCAN+rVV10": 5.5, "PBEsol": 4.94, "HSE06": 5.19, "DD-PBE0": 5.37}, "r²SCAN": {"lowest_site": {"film's_bonds_changed": "none", "neighbours_Å": "N 2.08, N 2.09, N 2.13, N 2.19", "guest's_Bader_charge_e": 2.1, "cell's_moment_μB": 0, "film's_strain_energy_eV": 3.52, "atoms_within_3.6_Å_of_the_guest_xyz": "N -0.36 -1.63 1.25; N 1.65 -0.10 -1.27; N -1.53 0.96 -1.13; N 1.02 1.85 0.57; N -2.38 0.30 1.58; N -2.48 -1.60 -0.98; Ta -3.11 0.06 -0.20; Ta 2.55 1.86 -1.03; N 2.27 -0.01 2.59; Ta -1.40 -1.10 2.96; Ta -1.19 2.34 -2.40; Ta 2.80 -1.82 -1.31"}, "highest_top": {"distance_from_the_lowest_site_Å": 3.0, "film's_bonds_changed_since_then": {"broken": {"Ta–N": 2}, "made": {"Ta–N": 4}}, "neighbours_Å": "N 1.97, N 2.02, N 2.10, N 2.28, N 2.61, N 2.67", "guest's_Bader_charge_e": 2.17, "cell's_moment_μB": 0, "film's_strain_energy_eV": 6.5, "atoms_within_3.6_Å_of_the_guest_xyz": "N -0.50 -0.88 1.68; N -1.57 1.27 -0.17; N 1.56 0.73 -1.20; N 1.02 -1.96 -0.57; N -0.70 -0.79 -2.38; N 0.33 1.93 1.82; Ta 0.11 1.03 -2.57; Ta 2.78 -0.90 -0.50; Ta -1.82 1.25 1.99; Ta 0.67 -2.68 1.37; N 2.69 -0.97 1.36; Ta 0.22 -2.64 -2.34"}, "hops": [{"top_eV": 5.46, "neighbours_at_the_top_Å": "N 1.97, N 2.02, N 2.10, N 2.28, N 2.61, N 2.67", "next_site_eV": 3.03, "neighbours_there_Å": "N 1.96, N 2.06, N 2.07, N 2.08", "guest_moves_Å": 4.5, "film's_largest_move_Å": 1.2}, {"top_eV": 3.26, "neighbours_at_the_top_Å": "N 1.95, N 2.02, N 2.06, N 2.44", "next_site_eV": 1.81, "neighbours_there_Å": "N 2.06, N 2.11, N 2.17, N 2.21, N 2.27, N 2.58", "guest_moves_Å": 1.7, "film's_largest_move_Å": 0.7, "lesser_sites_passed": 1}, {"top_eV": 4.03, "neighbours_at_the_top_Å": "N 1.94, N 2.10, N 2.13, N 2.19, Ta 2.79", "next_site_eV": 1.72, "neighbours_there_Å": "N 1.97, N 2.06, N 2.10, N 2.13, N 2.69", "guest_moves_Å": 3.6, "film's_largest_move_Å": 1.8, "lesser_sites_passed": 2}, {"top_eV": 2.27, "top_is": "the highest point of a pull or a band, as no saddle converged", "neighbours_at_the_top_Å": "N 1.96, N 2.11, N 2.12, N 2.12", "next_site_eV": 2.11, "neighbours_there_Å": "N 1.99, N 2.12, N 2.15, N 2.20, N 2.46", "guest_moves_Å": 0.5, "film's_largest_move_Å": 1.1}, {"top_eV": 4.8, "neighbours_at_the_top_Å": "N 2.01, N 2.03, N 2.14, N 2.17", "next_site_eV": 2.45, "neighbours_there_Å": "N 2.02, N 2.03, N 2.12, N 2.15", "guest_moves_Å": 3.8, "film's_largest_move_Å": 0.9}], "film's_bonds_changed_at_the_end": {"made": {"Ta–N": 1}}, "lasting_change_in_the_film_eV": 0.0}}, "cell 2": {"search": "7 paths that a learned potential proposed, 245 pulls and 8 bands met 150 sites and 37 converged saddles, in 14,998 force calls, of which the last 5,377 gained little or nothing.", "barrier_eV": {"r²SCAN": 5.17, "r²SCAN+rVV10": 5.14, "PBEsol": 4.63, "HSE06": 5.22, "DD-PBE0": 5.02}, "r²SCAN": {"lowest_site": {"film's_bonds_changed": {"broken": {"Ta–N": 17}, "made": {"Ta–N": 22}}, "neighbours_Å": "N 2.01, N 2.04, N 2.05, N 2.07, N 2.30", "guest's_Bader_charge_e": 2.28, "cell's_moment_μB": 0, "film's_strain_energy_eV": 4.43, "atoms_within_3.6_Å_of_the_guest_xyz": "N -0.52 1.76 -0.82; N 0.42 -0.89 -1.79; N -1.09 -1.51 0.85; N 1.52 -0.21 1.39; N -1.13 0.80 1.83; N 2.51 1.18 -1.03; Ta -0.16 -0.73 2.88; N -2.98 0.58 0.05; Ta -2.05 2.36 0.15; Ta 3.17 -0.51 -0.14; Ta 1.71 0.43 -2.78; N 2.24 -2.51 0.12; Ta -2.89 -0.60 1.61"}, "highest_top": {"distance_from_the_lowest_site_Å": 8.1, "film's_bonds_changed_since_then": {"broken": {"Ta–N": 23}, "made": {"Ta–N": 23}}, "neighbours_Å": "N 1.97, N 2.03, N 2.06, N 2.07", "guest's_Bader_charge_e": 1.98, "cell's_moment_μB": 0, "film's_strain_energy_eV": 6.72, "atoms_within_3.6_Å_of_the_guest_xyz": "N -0.77 0.61 -1.70; N -0.72 -1.04 1.60; N 1.87 -0.85 0.09; N -0.86 1.64 0.92; Ta -2.22 1.63 -0.55; Ta 2.10 -0.56 -1.91; Ta 0.88 -2.44 1.28; N -0.03 -2.86 -0.61; Ta -0.55 0.89 2.74; N 1.54 1.39 2.28; Ta 2.88 0.27 1.63; N 3.01 1.43 -0.31; N 1.82 -1.40 2.59; N -3.44 0.34 0.41"}, "hops": [{"top_eV": 0.98, "neighbours_at_the_top_Å": "N 1.99, N 2.05, N 2.06, N 2.09, N 2.31", "next_site_eV": 0.74, "neighbours_there_Å": "N 1.99, N 2.05, N 2.07, N 2.09, N 2.30", "guest_moves_Å": 0.1, "film's_largest_move_Å": 1.0, "lesser_sites_passed": 1}, {"top_eV": 1.2, "neighbours_at_the_top_Å": "N 2.04, N 2.05, N 2.06, N 2.16, N 2.20", "next_site_eV": 0.56, "neighbours_there_Å": "N 2.05, N 2.06, N 2.07, N 2.17, N 2.23", "guest_moves_Å": 0.3, "film's_largest_move_Å": 1.0, "lesser_sites_passed": 2}, {"top_eV": 3.5, "neighbours_at_the_top_Å": "N 1.97, N 2.03, N 2.16, N 2.29, N 2.31", "next_site_eV": 1.01, "neighbours_there_Å": "N 2.06, N 2.06, N 2.09, N 2.17, N 2.18", "guest_moves_Å": 4.5, "film's_largest_move_Å": 2.6, "lesser_sites_passed": 3}, {"top_eV": 5.17, "neighbours_at_the_top_Å": "N 1.97, N 2.03, N 2.06, N 2.07", "next_site_eV": 2.92, "neighbours_there_Å": "N 2.05, N 2.08, N 2.10, N 2.13, N 2.25, N 2.53", "guest_moves_Å": 5.0, "film's_largest_move_Å": 0.8, "lesser_sites_passed": 5}, {"top_eV": 4.46, "neighbours_at_the_top_Å": "N 2.01, N 2.07, N 2.13, N 2.28, N 2.29, N 2.60", "next_site_eV": 0.46, "neighbours_there_Å": "N 2.05, N 2.07, N 2.11, N 2.12, N 2.12", "guest_moves_Å": 2.9, "film's_largest_move_Å": 1.1, "lesser_sites_passed": 1}, {"top_eV": 4.37, "top_is": "the highest point of a pull or a band, as no saddle converged", "neighbours_at_the_top_Å": "N 1.99, N 2.06, N 2.12, N 2.53, N 2.56, N 2.69", "next_site_eV": 3.68, "neighbours_there_Å": "N 1.98, N 2.09, N 2.11, N 2.20, N 2.54", "guest_moves_Å": 2.8, "film's_largest_move_Å": 0.9, "lesser_sites_passed": 1}], "film's_bonds_changed_at_the_end": {"broken": {"Ta–N": 17}, "made": {"Ta–N": 18}}, "lasting_change_in_the_film_eV": -0.77}}}, "run_times": ["further relaxations at one charge, in r²SCAN at the searches' cutoff, in our DFT code, 2 runs (113 atoms): 2,183 to 2,247 s each on 8 vCPUs (Intel Xeon).", "a stretch of the search for hops, in r²SCAN at the searches' cutoff, in our DFT code, 7 runs (113 atoms): 2,656 to 7,660 s each on 16 vCPUs (AMD EPYC, AMD EPYC 9755, Intel Xeon, Intel Xeon 6975P-C).", "searches for saddles and their ends with a learned potential, and not DFT, 4 runs (113 atoms): 732 to 983 s each on one shared H100.", "saddles from proposed paths, in r²SCAN at the searches' cutoff, in our DFT code, 2 runs (113 atoms): 4,400 to 23,075 s each on 8 vCPUs (AMD EPYC, Intel Xeon).", "bands that could complete a lower chain, in r²SCAN at the searches' cutoff, in our DFT code (113 atoms): 30 s on one H100.", "single points in r²SCAN, with the search for lower states, in our DFT code, 7 runs (112 to 113 atoms): 318 to 861 s each on 8 vCPUs (AMD EPYC 9755).", "single points in r²SCAN, then r²SCAN+rVV10, then PBEsol, with the search for lower states, in our DFT code, 4 runs (113 atoms): 222 to 272 s each on 8 vCPUs (AMD EPYC 9755).", "single points in HSE06, then DD-PBE0, with the search for lower states, in our DFT code, 4 runs (113 atoms): 18 to 24 s each on one H100.", "relaxations of the film with the guest taken out, in r²SCAN at the searches' cutoff, in our DFT code, 2 runs (112 atoms): 430 to 522 s each on 4 vCPUs (AMD EPYC 9755)."]}